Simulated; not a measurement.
{"formula": "LaRhPtGa2", "space_group": "P4/nmm", "property": "optical response and colour of a metal", "method": {"name": "r²SCAN", "program": "dft", "known_error": "In our tests on 21 metals, its reflectance near 633 nm missed the measured one by 4 percentage points in the median, but by 19 to 28 in copper, TiN and AuAl₂, and in an earlier test by 38 in VN."}, "notes": ["The spectrum is that of independent particles, without local fields or spin–orbit coupling. The free electrons' damping isn't calculated, but taken as 0.1 eV. The transitions between bands are smeared by 0.1 eV, and their lifetimes, which would smooth peaks and dips, are left out.", "A reflectance is a flat surface's at normal incidence, and the colour is that of its mirror reflection in daylight. They and ε are means over polarisations. The film is free-standing and has that mean ε, and the sunlight is AM1.5G. The sphere is far smaller than the wavelength, and a value for a range is a mean over photon energy. The dip is the lowest clear local minimum from 390 to 750 nm, and its place is only rough.", "r²SCAN misplaces the f levels of La, so the transitions from or to them are unreliable.", "The lowest plasmon is taken as the first energy at which ε₁ rises through zero with an ε₂ under 2, or under 5 if that zero is sharp. The strongest peak of energy loss can lie far higher. Over 8 eV ε₁ often grazes zero, so the plasmon can be many eV wide, and another zero could have counted. Its energy hasn't been tested against measurement."], "values": {"unscreened_plasma_energy_of_free_electrons_eV": 4.62, "least_unscreened_plasma_energy_over_polarisations_eV": 2.98, "polarisation_of_plasmon_and_onset": "across c", "lowest_plasmon_eV": 12.78, "interband_onset_eV": null, "reflectance_percent": {"450 nm": 54, "550 nm": 51, "633 nm": 47, "650 nm": 49}, "permittivity_at_633_nm": {"ε1": -0.63, "ε2": 13}, "dip_in_reflectance": {"wavelength_nm": 620, "reflectance_percent": 47}, "interband_ε2": {"0.5 eV": 67, "0.75 eV": 46, "1 eV": 32, "1.25 eV": 21, "1.5 eV": 16, "2 eV": 14, "3 eV": 9.9, "5 eV": 7.0}, "plasmonic_quality_−ε1/ε2_at_633_nm": 0.05, "colour_CIELAB": {"L*": 76, "a*": -1, "b*": -3, "C*": 3}, "sunlight_absorbed_by_an_opaque_piece_percent": 38, "daylight_through_a_10_nm_film_percent": 29, "width_of_hyperbolic_range_eV": 0.0, "absorption_of_a_small_sphere_in_water_um2_per_um3": {"400 to 700 nm": 20, "700 to 1350 nm": 6.4}, "mean_interband_ε2_from_800_to_2500_nm": 34}, "structure": {"origin_choice": 2, "cell": {"a": 4.329, "c": 10.24}, "sites": [["La", "2c", 0.25, 0.25, 0.2498], ["Rh", "2c", 0.25, 0.25, 0.6256], ["Pt", "2a", 0.75, 0.25, 0], ["Ga", "2b", 0.75, 0.25, 0.5], ["Ga", "2c", 0.25, 0.25, 0.8693]], "relaxed_in": "r²SCAN", "starting_structure": "a calculated one from the Open Quantum Materials Database"}, "ground_state": {"method": "r²SCAN", "program": "dft", "energy_above_hull_meV_per_atom": 92, "magnetic_order": "none"}, "notes_on_the_results": {"notes": ["The free electrons' plasma energy is 4.62 eV (5.2 across c and 3.0 along c). The plasmon is given for light polarised across c, where the crystal conducts best. That polarisation's ε₁ first rises through zero at 4.21 eV, but with an ε₂ of 6.2 that is too damped to count as a plasmon. The lowest zero that is sharp, or has little loss, is the plasmon at 12.78 eV.", "For light polarised across c, the ε₂ of the transitions between bands is already over 1 at 0.3 eV, the lowest energy that is looked at, so no onset is given. A clear window, in which it stays under 1 just above the plasmon, is looked for only where the plasmon lies under 5 eV.", "At 633 nm, depending on the polarisation, it reflects 50% across c and 43% along c, a contrast of 7 points.", "Between 0.5 and 5 eV, a small sphere of it in water absorbs with its most prominent peak at 1.88 eV, where its cross-section for each volume is 17 μm² per μm³ and ε is −3.5 + 9.3i for the polarisation that absorbs most. By 5 eV that cross-section has risen further, to 61. The sphere's plasmon needs ε₁ near −3.5 and a small ε₂.", "From 4.69 eV to 5.37 eV, ε₁ is negative for one polarisation and positive for another, and that is the widest of several such stretches. But to count as hyperbolic it has to be larger in size than ε₂ in both, and no such range is 0.05 eV wide. Within that stretch it comes nearest at 5.25 eV, where ε is −0.60 + 6.0i across c and 0.87 + 8.2i along c.", "The remaining notes are on the crystal's structure and ground state.", "The crystal lies 92 meV per atom above another structure of this formula, one from OQMD in space group P4/nmm too but with its atoms arranged differently."]}, "run_times": {"this_property": ["r²SCAN single point with independent-particle optics (10 atoms, 294 k-points, 147-point k-mesh for the optics, 178 bands, k·p interpolation between the k-points): 1.8 min on 4 vCPUs (Intel Xeon)."]}}